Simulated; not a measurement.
{"formula": "NaPF6·H2O", "space_group": "Pnna", "property": "lattice thermal conductivity", "of": {"temperature_K": 600}, "method": {"name": "the phonons' Boltzmann equation with three-phonon, four-phonon and isotope scattering, and wave-like tunnelling between branches, on forces from r²SCAN", "program": "The DFT code, phono3py 4.13 and FourPhonon 1.3, with our own scripts for the force constants", "known_error": "In our tests near 300 K, some in PBEsol, crystals that were too anharmonic for this method or had imaginary modes came out at 0.3 to 4 times the measured value."}, "notes": ["An element's sites are numbered in the order in which the structure lists them.", "Wavevectors q are in the reciprocal axes of the conventional cell.", "The remaining notes are on the crystal's structure and ground state.", "The gap of a halide in r²SCAN is typically 25 to 35% too narrow, by our tests."], "caution": "Some of these results are doubtful; see the notes after them.", "structure": {"cell": {"a": 10.398, "b": 7.873, "c": 6.044}, "sites": [["Na", "4d", 0.2289, 0.25, 0.25], ["H", "8e", 0.1764, 0.5105, 0.9276], ["P", "4a", 0, 0, 0], ["O", "4c", 0.25, 0, 0.4757], ["F", "8e", -0.0014, 0.5472, 0.7602], ["F", "8e", 0.0987, 0.6544, 0.4553], ["F", "8e", 0.1204, 0.1267, 0.9588]], "relaxed_in": "r²SCAN", "starting_structure": "a measured one from the Crystallography Open Database"}, "values": {"conductivity_W_per_m_K": null}, "ground_state": {"method": "r²SCAN", "program": "dft", "energy_above_hull_meV_per_atom": 7, "magnetic_order": "none"}, "notes_on_the_results": {"notes": ["The conductivity isn't settled, since at 600 K the calculated widths of its phonons are on average 78.4% of their frequencies, counting none as over 100%, and we trust this perturbation theory only up to 8%. Without four-phonon scattering, whose calculated rates are unsure once they are so high, the mean width would be 24.9%. The fitted force constants give no imaginary phonon.", "The solution itself came to 3.09 W/(m K), as a mean over directions. That and the figures below may be far off, and count as no values. In our tests, crystals that were too anharmonic mostly came out at 0.4 to 0.9 times their measured conductivities, but CuI at 4 times. The force constants were fitted to the forces in 36 randomly displaced supercells, with Born charges found by perturbation theory with r²SCAN.", "By direction, the solution came to 4.28 W/(m K) along a, 2.11 along b and 2.88 along c.", "The heat capacity is 3.09 MJ/(m³ K). In displacements as large as classical thermal motion's, the cubic forces are 21% of the harmonic ones. The strongest bonds set that figure, which says little of a loosely held atom. Over all the modes, most of which carry little heat, the phonons' widths are on average 78.4% of their frequencies, and would be 24.9% without four-phonon scattering. Four-phonon collisions make 78% of the scattering of those that carry the heat.", "Half of the heat is carried by phonons below 215 cm⁻¹, and nine tenths below 881, in a spectrum that reaches 3796 and whose widest gap runs from 1635 to 3713. Half is carried by free paths of over 0.03 nm, in modes that hold 5.0% of the heat capacity. Half is carried by phonons that are faster than 1.1 km/s, and half by those that live longer than 0.04 ps. These medians follow whichever modes still carry the heat, so more scattering can raise them. Those figures are of the mean over directions. In the worst one, half of the heat is carried by modes that hold 3.1% of the heat capacity, and the carriers' velocities have a median component that way of 0.77 km/s, and their lifetimes a median of 0.04 ps. In the best, those are 1.6%, 0.97 km/s and 0.03 ps.", "By frequency, in steps of 100 cm⁻¹ from zero, the shares of the heat are 32, 13, 12, 2, 1, 2, 0, 0 and 36%, with 1% above 900. By branch, counted from the lowest at each wavevector, the first 6 carry 3, 2, 2, 3, 4 and 1%, and the other 126 together 86%.", "These are the 8 modes with the largest shares of the heat on this mesh of 105 wavevectors, each with its number of equivalent wavevectors, its frequency, speed and lifetime, and their joint share: branch 119 at q = (1/3, 1/5, 1/7), ×8, 893 cm⁻¹, 2.0 km/s, 0.08 ps, 2.3%; branch 1 at q = (1/3, 0, 1/7), ×4, 16 cm⁻¹, 1.4 km/s, 0.10 ps, 1.7%; branch 119 at q = (1/3, 1/5, 3/7), ×8, 876 cm⁻¹, 2.3 km/s, 0.04 ps, 1.6%; branch 4 at q = (0, 0, 1/7), ×2, 23 cm⁻¹, 2.6 km/s, 0.06 ps, 1.6%; branch 5 at q = (1/3, 1/5, 0), ×4, 33 cm⁻¹, 1.8 km/s, 0.05 ps, 1.3%; branch 23 at q = (1/3, 2/5, 3/7), ×8, 86 cm⁻¹, 1.1 km/s, 0.08 ps, 1.1%; branch 2 at q = (1/3, 0, 1/7), ×4, 21 cm⁻¹, 1.1 km/s, 0.11 ps, 1.0%; branch 119 at q = (0, 1/5, 1/7), ×4, 894 cm⁻¹, 2.0 km/s, 0.07 ps, 1.0%. The modes nearest Γ also stand for the longer waves that the mesh misses, so their shares, and those of the lowest frequencies, depend on the mesh. The four-phonon rates are sampled at random, so the lifetime and share of a mode that is scattered mostly that way can be far off.", "It would be 3% higher without four-phonon scattering, the same with one isotope of each element, and the same by relaxation times, which treat every collision as resisting the flow. Tunnelling between modes gives 100% of it, or 3.1 W/(m K), which is left out of the shares of the heat above. In grains of 100 nm, whose walls scatter every phonon, it is 3.09 W/(m K), or 100% as much. That includes 3.1 W/(m K) of tunnelling, which was calculated again with the walls' scattering added to the modes' widths. Of the heat in those grains, tunnelling aside, half is carried below 215 cm⁻¹ and nine tenths below 881, and the lowest three branches carry 6%. With tunnelling, the conductivity within such a grain is 4.28 W/(m K) along a, 2.11 along b and 2.88 along c. Tunnelling isn't calculated again for the mean values without four-phonon scattering and with one isotope of each element, but is held at 3.1 W/(m K).", "By the fitted force constants, the lowest optical mode at Γ is 12 cm⁻¹, with 100% of its kinetic energy on F (50% on F2 and 42% on F3); and the lowest mode of the waves that double the cell, at q = (1/2, 0, 0), is 14 cm⁻¹, with 67% of its kinetic energy on F (25% on F1 and 25% on F3), 13% on P and 13% on Na. Under 40 cm⁻¹ the fit can be off by tens of cm⁻¹, and can hide a weak instability. A mode can be low because its atoms are heavy, so these shares needn't show which atom is held most loosely.", "At 600 K its phonons are strongly damped. Heat then also shifts their frequencies, which is left out, and can change the value by a third or more. The widths and the four-phonon share may be too high, and the conductivity too low, since the crystal has stiff bonds, with phonons up to 3796 cm⁻¹, and where such bonds swing, as in a molecular ion, this method can overstate four-phonon scattering. Hydrogen's zero-point motion is large, and its effect on the force constants is left out. In our test, r²SCAN gave LiH 1.5 times its measured conductivity, and NaH 3 times a pressed pellet's.", "Its harmonic spectrum, by frozen waves, leaves it unsettled whether any mode is imaginary. The lowest came out at 12i cm⁻¹ at Γ."]}, "run_times": {"this_property": ["Drawing of randomly displaced supercells: 4 s on 4 vCPUs (AMD EPYC).", "r²SCAN single point, 40 runs: from 8 s (132 atoms, 2 k-points) to 41 s (220 atoms, 6 k-points) on 16 vCPUs, summing to 12 min.", "r²SCAN DFPT permittivity and Born charges with their ground state (44 atoms, 24 k-points, further k-points of its own for the field's response): 23 s on 16 vCPUs (AMD EPYC).", "phono3py and FourPhonon, phonon Boltzmann transport with three-phonon scattering and randomly sampled four-phonon processes, after a fit of force constants to given forces (44 atoms, 105 three-phonon q-points): 7.5 min on 16 vCPUs (Intel Xeon).", "Together these used 5.4 vCPU-hours."]}}